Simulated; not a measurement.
{"formula": "NbS2Br2", "space_group": "C2/m", "property": "lattice thermal conductivity", "of": {"temperature_K": 300}, "method": {"name": "the phonons' Boltzmann equation with three-phonon, four-phonon and isotope scattering, and wave-like tunnelling between branches, on forces from r²SCAN+rVV10", "program": "The DFT code, phono3py 4.13 and FourPhonon 1.3, with our own scripts for the force constants", "known_error": "In our test of r²SCAN+rVV10 near 300 K on 14 crystals of layers or chains, and none of molecules, it was typically a factor of 1.4 from the measured value, and mostly too high."}, "notes": ["The crystal is taken as perfectly ordered, and any mixing of its elements on one kind of site, as in a solid solution, would usually lower the conductivity, and greatly if their masses differ widely.", "The conductivity is a mean over directions, for the perfect lattice as it is at 0 K, whether or not that survives to this temperature.", "The force constants were fitted to the forces in 142 randomly displaced supercells, with Born charges found by perturbation theory with r²SCAN.", "Across weak bonds the value is the least sure: in three layered crystals, other random supercells moved it by 11 to 24%, and the ratio of the best direction to the worst by up to 37%.", "The strongest bonds set the cubic forces' share, which says little of a loosely held atom.", "The carriers' medians are weighted by the heat that each mode carries, and that of the free path needn't be the product of the other two. These medians follow whichever modes still carry the heat, so more scattering can raise them.", "The carriers' speed along a direction is only its part that way, and the figures that name no direction are of the mean.", "Branches are counted from the lowest at each wavevector.", "The phonons' mesh has 990 wavevectors, and a listed mode's share of the heat is that of all its equivalent wavevectors together. The modes nearest Γ also stand for the longer waves that the mesh misses, so their shares, and those of the lowest frequencies, depend on the mesh.", "Tunnelling between branches is in the conductivity, and is left out of the shares of the heat and of the medians.", "An element's sites are numbered in the order in which the structure lists them.", "Wavevectors q are in the reciprocal axes of the conventional cell.", "The remaining notes are on the crystal's structure and ground state.", "The gap in r²SCAN+rVV10 is typically 20 to 30% too narrow, by our tests."], "structure": {"cell": {"a": 6.593, "b": 11.357, "c": 6.918, "beta": 110.16}, "sites": [["Nb", "4g", 0, 0.1256, 0], ["S", "4i", 0.1419, 0, 0.3131], ["S", "4i", 0.3261, 0, 0.1338], ["Br", "8j", 0.2302, 0.2036, 0.7635]], "relaxed_in": "r²SCAN+rVV10", "starting_structure": "a calculated one from the Materials Project"}, "values": {"conductivity_W_per_m_K": 4.8, "conductivity_by_axis_W_per_m_K": {"a": 5.7, "b": 7.8, "c": 1.5}, "principal_conductivities_W_per_m_K": [0.98, 5.7, 7.8], "isotopically_pure_conductivity_W_per_m_K": 4.9, "conductivity_in_100_nm_grains_W_per_m_K": 3.1, "conductivity_by_axis_within_one_100_nm_grain_W_per_m_K": {"a": 3.7, "b": 5.0, "c": 0.95}, "frequency_below_which_heat_is_carried_in_100_nm_grains_cm-1": {"50%": 52, "90%": 109}, "percent_of_heat_by_the_lowest_three_branches_in_100_nm_grains": 73, "lattice_thermal_diffusivity_mm2_per_s": 3.2, "isochoric_heat_capacity_MJ_per_m3_K": 1.53, "heat_carriers": {"median_free_path_nm": 46, "median_speed_km_per_s": 2.4, "median_lifetime_ps": 17, "percent_of_heat_capacity_that_carries_half_the_heat": 1.6}, "heat_carriers_along_the_best_direction": {"median_speed_km_per_s": 2.3, "median_lifetime_ps": 17, "percent_of_heat_capacity_that_carries_half_the_heat": 0.98}, "heat_carriers_along_the_worst_direction": {"median_speed_km_per_s": 1.3, "median_lifetime_ps": 35, "percent_of_heat_capacity_that_carries_half_the_heat": 0.16}, "frequency_below_which_heat_is_carried_cm-1": {"50%": 40, "90%": 99}, "percent_of_heat_by_frequency_cm-1": {"0 to 20": 14, "20 to 40": 35, "40 to 60": 23, "60 to 80": 12, "80 to 100": 6, "100 to 120": 5, "over 120": 5}, "percent_of_heat_by_branch": {"1": 19, "2": 27, "3": 35, "4": 4, "5": 1, "6": 3, "7 to 30": 10}, "modes_that_carry_the_most_heat": [{"branch": 3, "at": "q = (0, 1/5, 1/9)", "equivalent_wavevectors": 4, "frequency_cm-1": 29, "speed_km_per_s": 4.2, "lifetime_ps": 68, "percent_of_heat": 3.0}, {"branch": 3, "at": "q = (0, 1/5, 0)", "equivalent_wavevectors": 2, "frequency_cm-1": 27, "speed_km_per_s": 4.6, "lifetime_ps": 89, "percent_of_heat": 2.9}, {"branch": 3, "at": "q = (1/11, 0, 0)", "equivalent_wavevectors": 2, "frequency_cm-1": 19, "speed_km_per_s": 4.0, "lifetime_ps": 95, "percent_of_heat": 1.8}, {"branch": 3, "at": "q = (1/11, 0, −1/9)", "equivalent_wavevectors": 2, "frequency_cm-1": 19, "speed_km_per_s": 3.9, "lifetime_ps": 83, "percent_of_heat": 1.7}, {"branch": 3, "at": "q = (1/11, 1/5, 0)", "equivalent_wavevectors": 4, "frequency_cm-1": 35, "speed_km_per_s": 4.4, "lifetime_ps": 28, "percent_of_heat": 1.4}, {"branch": 3, "at": "q = (1/11, 1/5, −1/9)", "equivalent_wavevectors": 4, "frequency_cm-1": 36, "speed_km_per_s": 4.4, "lifetime_ps": 28, "percent_of_heat": 1.3}, {"branch": 2, "at": "q = (1/11, 1/5, 0)", "equivalent_wavevectors": 4, "frequency_cm-1": 18, "speed_km_per_s": 2.5, "lifetime_ps": 76, "percent_of_heat": 1.2}, {"branch": 3, "at": "q = (1/11, 1/5, 1/9)", "equivalent_wavevectors": 4, "frequency_cm-1": 36, "speed_km_per_s": 4.2, "lifetime_ps": 26, "percent_of_heat": 0.9}], "heat_capacity_weighted_anharmonic_linewidth_percent_of_frequency": 1.1, "cubic_forces_at_classical_thermal_displacements_percent_of_harmonic": 15, "four_phonon_percent_of_heat_carrying_phonons_scattering": 6, "tunnelling_percent_of_conductivity": 2}, "ground_state": {"method": "r²SCAN+rVV10", "program": "dft", "energy_above_hull_meV_per_atom": 0, "magnetic_order": "none"}, "notes_on_the_results": {"notes": ["The direction of the lowest principal value lies along the normal to a and b.", "The conductivity would be 7% higher without four-phonon scattering, and 4% lower in the relaxation-time approximation.", "Our own correction for the longest sound waves, which phono3py's mesh samples poorly, gives 9% of the conductivity.", "The grains' walls are taken to scatter every phonon. The conductivity in grains includes 0.10 W/(m K) of tunnelling, which was calculated again with the walls' scattering added to the modes' widths. The values by axis within one grain include tunnelling.", "By the fitted force constants, the lowest optical mode at Γ is 69 cm⁻¹, with 78% of its kinetic energy on Br and 22% on S (11% on S2 and 11% on S1); and the lowest mode of the waves that double the cell, at q = (0, 0, 1/2), is 17 cm⁻¹, moving the atoms mostly along a, with 50% of its kinetic energy on Br, 30% on Nb and 21% on S (10% on S1 and 10% on S2). Under 40 cm⁻¹ the fit can be off by tens of cm⁻¹, and can hide a weak instability. A mode can be low because its atoms are heavy, so these shares needn't show which atom is held most loosely.", "A separate calculation of its harmonic spectrum, by frozen waves, found no imaginary mode at its own wavevectors."]}, "run_times": {"this_property": ["Drawing of randomly displaced supercells: 2 s on 4 vCPUs (AMD EPYC).", "r²SCAN+rVV10 single point, 144 runs: from 6 s (40 atoms, 2×2×2 k-mesh) to 17 s (30 atoms, 32 k-points) on 16 vCPUs (AMD EPYC), summing to 24 min.", "r²SCAN+rVV10 single point, 2 runs (30 atoms, 2×2×2 k-mesh): 17 s each on 4 vCPUs (AMD EPYC).", "r²SCAN DFPT permittivity and Born charges with their ground state (10 atoms, 63 k-points, further k-points of its own for the field's response): 18 s on 16 vCPUs (AMD EPYC).", "phono3py and FourPhonon, phonon Boltzmann transport with three-phonon scattering and randomly sampled four-phonon processes, after a fit of force constants to given forces (10 atoms, 990 three-phonon q-points): 5.8 min on 16 vCPUs (AMD EPYC).", "Together these used 7.9 vCPU-hours."]}}